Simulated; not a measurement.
{"formula": "LiCr5S8", "space_group": "Cm", "property": "electric field gradients and quadrupole couplings", "method": {"name": "r²SCAN", "program": "dft", "known_error": "In our tests on 74 crystals, none a known magnet or with a U, 83 quadrupole couplings lay typically 10% from the measured ones, but small ones can be far off, and in four salts with nearly degenerate d orbitals Fe's Mössbauer splittings were mostly 1.6 to 3 times too large."}, "notes": ["The gradients are for atoms at rest. Vzz is the tensor's principal value of largest size. A coupling is the size of eQVzz/h, for the isotope's tabulated quadrupole moment Q (Stone, IAEA, INDC(NDS)-0833, 2021). A site's number counts its element's sites in the structure's order.", "The gradients are those of the magnetic state, whose order, uneven filling of the orbitals or slight distortion can give a site a gradient or an asymmetry that the structure's symmetry forbids. Where it makes a site's atoms differ, the largest is given. An NQR line leaves out the hyperfine field of that order, which would split it.", "The remaining notes are on the crystal's structure and ground state.", "r²SCAN can choose the wrong magnetic order, or give one to a crystal that really has none."], "caution": "The crystal's structure or ground state is in some doubt; see the notes after the results.", "values": {"sites": {"Li": {"Vzz_1e21_V_per_m2": 0.14, "asymmetry": 0.18, "Vzz_axis": "towards a neighbouring S", "isotope": "7Li", "quadrupole_coupling_size_MHz": 0.136, "highest_NQR_line_MHz": 0.068}, "Cr1": {"Vzz_1e21_V_per_m2": -1.27, "asymmetry": 0.04, "isotope": "53Cr", "quadrupole_coupling_size_MHz": 4.59, "highest_NQR_line_MHz": 2.3}, "Cr2": {"Vzz_1e21_V_per_m2": -2.75, "asymmetry": 0.06, "isotope": "53Cr", "quadrupole_coupling_size_MHz": 9.97, "highest_NQR_line_MHz": 4.99}, "Cr3": {"Vzz_1e21_V_per_m2": -0.96, "asymmetry": 0.48, "isotope": "53Cr", "quadrupole_coupling_size_MHz": 3.5, "highest_NQR_line_MHz": 1.81}, "Cr4": {"Vzz_1e21_V_per_m2": -0.91, "asymmetry": 0.28, "isotope": "53Cr", "quadrupole_coupling_size_MHz": 3.3, "highest_NQR_line_MHz": 1.67}, "Cr5": {"Vzz_1e21_V_per_m2": -0.55, "asymmetry": 0.76, "isotope": "53Cr", "quadrupole_coupling_size_MHz": 2.01, "highest_NQR_line_MHz": 1.1}, "S1": {"Vzz_1e21_V_per_m2": -2.09, "asymmetry": 0.72, "isotope": "33S", "quadrupole_coupling_size_MHz": 3.51, "highest_NQR_line_MHz": 1.9}, "S2": {"Vzz_1e21_V_per_m2": -3.48, "asymmetry": 0.18, "isotope": "33S", "quadrupole_coupling_size_MHz": 5.84, "highest_NQR_line_MHz": 2.94}, "S3": {"Vzz_1e21_V_per_m2": -3.6, "asymmetry": 0.41, "isotope": "33S", "quadrupole_coupling_size_MHz": 6.04, "highest_NQR_line_MHz": 3.1}, "S4": {"Vzz_1e21_V_per_m2": 3.18, "asymmetry": 0.61, "isotope": "33S", "quadrupole_coupling_size_MHz": 5.33, "highest_NQR_line_MHz": 2.83}, "S5": {"Vzz_1e21_V_per_m2": -2.02, "asymmetry": 0.8, "isotope": "33S", "quadrupole_coupling_size_MHz": 3.4, "highest_NQR_line_MHz": 1.87}, "S6": {"Vzz_1e21_V_per_m2": -2.72, "asymmetry": 0.47, "isotope": "33S", "quadrupole_coupling_size_MHz": 4.56, "highest_NQR_line_MHz": 2.36}, "S7": {"Vzz_1e21_V_per_m2": 2.42, "asymmetry": 0.22, "isotope": "33S", "quadrupole_coupling_size_MHz": 4.07, "highest_NQR_line_MHz": 2.05}, "S8": {"Vzz_1e21_V_per_m2": 2.99, "asymmetry": 0.32, "isotope": "33S", "quadrupole_coupling_size_MHz": 5.01, "highest_NQR_line_MHz": 2.55}}}, "structure": {"cell": {"a": 18.013, "b": 3.463, "c": 8.745, "beta": 105.28}, "sites": [["Li", "2a", 0, 0, 0], ["Cr", "2a", 0.0471, 0, 0.3519], ["Cr", "2a", 0.0928, 0, 0.7001], ["Cr", "2a", 0.3879, 0, 0.3666], ["Cr", "2a", 0.6844, 0, 0.0333], ["Cr", "2a", 0.7291, 0, 0.3885], ["S", "2a", 0.1475, 0, 0.2089], ["S", "2a", 0.2154, 0, 0.8795], ["S", "2a", 0.3022, 0, 0.5335], ["S", "2a", 0.4748, 0, 0.1941], ["S", "2a", 0.5593, 0, 0.8552], ["S", "2a", 0.6267, 0, 0.5266], ["S", "2a", 0.8115, 0, 0.2173], ["S", "2a", 0.9637, 0, 0.5193]], "relaxed_in": "r²SCAN", "starting_structure": "a calculated one from the Alexandria database"}, "ground_state": {"method": "r²SCAN", "program": "dft", "energy_above_hull_meV_per_atom": 32, "magnetic_order": "antiferromagnetic"}, "notes_on_the_results": {"notes": ["The remaining notes are on the crystal's structure and ground state.", "An estimate puts this formula's other structure higher. It rests on a stored DFT result in the DFT code's r²SCAN.", "Without a U, the gap in r²SCAN of a compound with moments on an open d shell can be several times too narrow."]}, "run_times": {"this_property": ["r²SCAN single point with electric field gradients (28 atoms, 96 k-points, spin-polarised): 2.3 min on 16 vCPUs (Intel Xeon)."]}}